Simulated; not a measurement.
{"formula": "Cu2InAlSe4", "space_group": "I-42m", "property": "elastic stiffness", "method": {"name": "r²SCAN, from the stresses under strains of about 1% with the atoms relaxed, at 0 K", "program": "dft", "known_error": "In our tests of r²SCAN on semiconductors and insulators without moments, the bulk modulus was typically 6% from the measured one (167 crystals), and the shear modulus 4%, mostly too high (57)."}, "notes": ["The constants are the independent ones, in Voigt's notation, with x along a and y in the plane of a and b.", "The first three moduli are a polycrystal's, as Hill's means of Reuss's and Voigt's bounds, and they give the sound speeds and the Debye temperature. The hydrostatic bulk modulus is a single crystal's, in the limit of zero pressure. The minimum conductivity is Cahill's estimate of what vibrations alone would carry in the same solid fully disordered, at high temperature, and isn't the crystal's.", "An elastically stable crystal can still have unstable vibrations.", "The remaining notes are on the crystal's structure and ground state.", "r²SCAN puts Cu's and Ag's filled d levels too high, so such a compound's gap is typically 0.6 to 1.1 eV too narrow, and can close."], "values": {"bulk_modulus_GPa": 66.9, "shear_modulus_GPa": 27.0, "young_modulus_GPa": 71.4, "poisson_ratio": 0.32, "elastically_stable": true, "elastic_constants_GPa": {"C11": 89.4, "C12": 58.1, "C13": 54.9, "C33": 87.8, "C44": 36.8, "C66": 39.5}, "density_g_per_cm3": 5.28, "hydrostatic_bulk_modulus_GPa": 66.9, "bulk_modulus_bounds_GPa": [66.9, 66.9], "shear_modulus_bounds_GPa": [24.8, 29.2], "universal_anisotropy_index": 0.88, "bulk_over_shear_modulus": 2.48, "young_moduli_along_x_y_z_GPa": [44.8, 44.8, 46.9], "linear_compressibilities_along_x_y_z_per_TPa": [4.75, 4.75, 5.45], "longitudinal_sound_speed_km_per_s": 4.42, "transverse_sound_speed_km_per_s": 2.26, "mean_sound_speed_km_per_s": 2.53, "debye_temperature_K": 265, "minimum_lattice_thermal_conductivity_W_per_m_K": 0.62}, "structure": {"cell": {"a": 5.694, "c": 11.354}, "sites": [["Cu", "4d", 0, 0.5, 0.25], ["In", "2a", 0, 0, 0], ["Al", "2b", 0, 0, 0.5], ["Se", "8i", 0.2341, 0.2341, 0.3673]], "relaxed_in": "r²SCAN", "starting_structure": "a calculated one from the Alexandria database"}, "ground_state": {"method": "r²SCAN", "program": "dft", "energy_above_hull_meV_per_atom": 5, "magnetic_order": "none"}, "run_times": {"this_property": ["r²SCAN relaxation in a fixed cell for the elastic constants, 4 runs (8 atoms, 12×12×12 k-mesh): from 2.6 min (6 steps) to 5.6 min (5 steps) on 16 vCPUs (AMD EPYC), summing to 15 min."]}}